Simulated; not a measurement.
{"formula": "SmVO3", "space_group": "Pnma", "property": "lattice thermal conductivity", "of": {"temperature_K": 600}, "method": {"name": "the phonons' Boltzmann equation with three-phonon, four-phonon and isotope scattering but none by spins, and wave-like tunnelling between branches, on forces from r²SCAN+U", "program": "Our DFT code, phono3py 4.13 and FourPhonon 1.3, with our own scripts for the force constants", "known_error": "Our test against measurement left out runs that failed such a check."}, "notes": ["The crystal is taken as perfectly ordered, and any mixing of its elements on one kind of site, as in a solid solution, would usually lower the conductivity, and greatly if their masses differ widely.", "The forces are those of the antiferromagnetic state that was calculated, at 0 K. Heat that the spins carry is left out, and so is their scattering of phonons. That scattering would lower the lattice's part, above all where the spins are disordered. In our test at 300 K, MnF₂, MnO and MnTe, and NiO and Fe₂O₃ with a U, came out at 0.7 to 1.4 times their measured conductivities, but Cr₂O₃ at 3.4 times.", "An element's sites are numbered in the order in which the structure lists them.", "Wavevectors q are in the reciprocal axes of the conventional cell.", "Our tests of these vibrations against measurement had no crystal with a partly filled 4f shell in the core.", "The remaining notes are on the crystal's structure and ground state.", "Sm is calculated as trivalent, with its 4f electrons held in the core, so their moment and levels are left out. Its PAW file is pslibrary's, regenerated with an added f projector that was set by agreement with VASP.", "Sm's empty 4f level may really lie below the conduction band, and narrow the gap.", "In our tests on oxides, the gap in r²SCAN with a U missed measured ones by 0.5 eV on average, and was about as often too wide as too narrow.", "r²SCAN+U can choose the wrong magnetic order, or give one to a crystal that really has none."], "caution": "Some of these results are doubtful; see the notes after them.", "values": {"conductivity_W_per_m_K": null}, "structure": {"cell": {"a": 5.644, "b": 7.635, "c": 5.398}, "sites": [["Sm", "4c", 0.0628, 0.25, 0.4809], ["V", "4a", 0, 0, 0], ["O", "4c", 0.4714, 0.25, 0.5988], ["O", "8d", 0.2077, 0.5513, 0.693]], "relaxed_in": "r²SCAN+U (U = 1 eV on V)", "starting_structure": "a calculated one from the Materials Project"}, "ground_state": {"method": "r²SCAN+U", "program": "our DFT code", "energy_above_hull_meV_per_atom": 0, "magnetic_order_without_4f_moments": "antiferromagnetic"}, "notes_on_the_results": {"notes": ["The conductivity isn't settled, since the fitted force constants miss the cubic forces by 25.6%, where the limit is 25%. That is a failure of the fit, which in a magnet or a metal can come of the electrons changing their state as the atoms move.", "The solution itself came to 3.55 W/(m K), as a mean over directions. That and the figures below may be far off, and count as no values. The force constants were fitted to the forces in 70 randomly displaced supercells, with Born charges found by perturbation theory in our DFT code with PBEsol+U, on the crystal as relaxed in that, with a U of 2.4 eV on V.", "By direction, the solution came to 3.42 W/(m K) along a, 3.82 along b and 3.41 along c.", "The heat capacity is 3.34 MJ/(m³ K). In displacements as large as classical thermal motion's, the cubic forces are 21% of the harmonic ones. The strongest bonds set that figure, which says little of a loosely held atom. Over all the modes, most of which carry little heat, the phonons' widths are on average 4.0% of their frequencies. Four-phonon collisions make 7% of the scattering of those that carry the heat.", "Half of the heat is carried by phonons below 67 cm⁻¹, and nine tenths below 278, in a spectrum that reaches 700. Half is carried by free paths of over 24 nm, in modes that hold 0.47% of the heat capacity. Half is carried by phonons that are faster than 3.0 km/s, and half by those that live longer than 7.4 ps. These medians follow whichever modes still carry the heat, so more scattering can raise them.", "By frequency, in steps of 50 cm⁻¹ from zero, the shares of the heat are 31, 46, 6, 1, 5, 3, 2 and 2%, with 5% above 400. By branch, counted from the lowest at each wavevector, the first 6 carry 21, 24, 29, 2, 1 and 1%, and the other 54 together 21%.", "These are the 8 modes with the largest shares of the heat on this mesh of 315 wavevectors, each with its number of equivalent wavevectors, its frequency, speed and lifetime, and their joint share: branch 3 at q = (0, 0, 1/9), ×2, 44 cm⁻¹, 6.2 km/s, 33 ps, 7.0%; branch 3 at q = (1/7, 0, 0), ×2, 52 cm⁻¹, 5.6 km/s, 20 ps, 4.7%; branch 3 at q = (1/7, 0, 1/9), ×4, 68 cm⁻¹, 5.6 km/s, 8.5 ps, 3.2%; branch 3 at q = (0, 1/5, 1/9), ×4, 70 cm⁻¹, 5.5 km/s, 8.4 ps, 3.2%; branch 3 at q = (1/7, 1/5, 0), ×4, 79 cm⁻¹, 5.4 km/s, 8.5 ps, 3.2%; branch 3 at q = (0, 1/5, 0), ×2, 57 cm⁻¹, 6.0 km/s, 9.2 ps, 2.6%; branch 3 at q = (1/7, 1/5, 1/9), ×8, 87 cm⁻¹, 4.6 km/s, 5.3 ps, 2.5%; branch 2 at q = (1/7, 0, 1/9), ×4, 39 cm⁻¹, 3.5 km/s, 14 ps, 2.1%. The modes nearest Γ also stand for the longer waves that the mesh misses, so their shares, and those of the lowest frequencies, depend on the mesh.", "It would be 7% higher without four-phonon scattering, 1% higher with one isotope of each element, and the same by relaxation times, which treat every collision as resisting the flow. Tunnelling between modes gives 17% of it, or 0.60 W/(m K), which is left out of the shares of the heat above. Our own correction for the longest sound waves, which phono3py's mesh samples poorly, gives 15% of the conductivity. In grains of 100 nm, whose walls scatter every phonon, it is 2.77 W/(m K), or 78% as much. That includes 0.60 W/(m K) of tunnelling, which was calculated again with the walls' scattering added to the modes' widths. Of the heat in those grains, tunnelling aside, half is carried below 73 cm⁻¹ and nine tenths below 324, and the lowest three branches carry 65%. With tunnelling, the conductivity within such a grain is 2.65 W/(m K) along a, 3.13 along b and 2.54 along c. Tunnelling isn't calculated again for the mean values without four-phonon scattering and with one isotope of each element, but is held at 0.60 W/(m K).", "By the fitted force constants, the lowest optical mode at Γ is 89 cm⁻¹, moving the atoms mostly along b, with 88% of its kinetic energy on Sm; and the lowest mode of the waves that double the cell, at q = (0, 1/2, 0), is 69 cm⁻¹, moving the atoms mostly along c, with 71% of its kinetic energy on Sm, 14% on O (10% on O2) and 14% on V. A mode can be low because its atoms are heavy, so these shares needn't show which atom is held most loosely.", "At 600 K its phonons are strongly damped. Heat then also shifts their frequencies, which is left out, and can change the value by a third or more. The 4f levels of Sm, which scatter phonons and hold heat in a real crystal, are left out.", "A separate calculation of its harmonic spectrum, by frozen waves, found no imaginary mode at its own wavevectors."]}, "run_times": {"this_property": ["Drawing of randomly displaced supercells: 2 s on 4 vCPUs (AMD EPYC).", "Our DFT code, r²SCAN+U single point, 74 runs (spin-polarised): from 48 s (60 atoms, 12 k-points) to 9.7 min (100 atoms, 2×2×2 k-mesh) on 16 vCPUs (AMD EPYC), summing to 3.1 h.", "Our DFT code, PBEsol+U single point, 5 runs (20 atoms, spin-polarised): from 12 s (24 k-points, light settings) to 56 s (180 k-points) on 4 vCPUs, summing to 2.1 min.", "Our DFT code, PBEsol+U search for the lowest filling of the orbitals, 2 runs (20 atoms, 18 k-points, spin-polarised, light settings): 34 s to 2.8 min each on 4 vCPUs.", "Our DFT code, PBEsol+U relaxation (20 atoms, 36 k-points, spin-polarised, 7 steps): 89 s on 4 vCPUs (AMD EPYC 9R45).", "Our DFT code, PBEsol+U single point with band energies, 2 runs (20 atoms, 180 k-points, spin-polarised): 26 s (bands at 30 k-points) and 43 s (bands at 101 k-points) on 16 vCPUs.", "Our DFT code, PBEsol+U single point with band energies (20 atoms, 180 k-points, bands at 61 k-points, spin-polarised): 9 s on one H100 GPU.", "Our DFT code, PBEsol+U DFPT permittivity and Born charges with their ground state (20 atoms, 96 k-points, 384-point k-mesh for the field's response in a reduced basis, spin-polarised): 6.1 min on 16 vCPUs (AMD EPYC).", "phono3py and FourPhonon, phonon Boltzmann transport with three-phonon scattering and randomly sampled four-phonon processes, after a fit of force constants to given forces (20 atoms, 315 three-phonon q-points): 4.6 min on 16 vCPUs (AMD EPYC).", "Together these used 53 vCPU-hours and 9 s of an H100."]}}